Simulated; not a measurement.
{"formula": "AgMgCr2O8", "space_group": "C2/m", "property": "electric field gradients and quadrupole couplings", "method": {"name": "r²SCAN", "program": "dft", "known_error": "In our tests on 74 crystals, none a known magnet or with a U, 83 quadrupole couplings lay typically 10% from the measured ones, but small ones can be far off, and in four salts with nearly degenerate d orbitals Fe's Mössbauer splittings were mostly 1.6 to 3 times too large."}, "notes": ["The gradients are for atoms at rest. Vzz is the tensor's principal value of largest size. A coupling is the size of eQVzz/h, for the isotope's tabulated quadrupole moment Q (Stone, IAEA, INDC(NDS)-0833, 2021). A site's number counts its element's sites in the structure's order.", "The gradients are those of the magnetic state, whose order, uneven filling of the orbitals or slight distortion can give a site a gradient or an asymmetry that the structure's symmetry forbids. Where it makes a site's atoms differ, the largest is given. An NQR line leaves out the hyperfine field of that order, which would split it.", "The remaining notes are on the crystal's structure and ground state.", "r²SCAN can choose the wrong magnetic order, or give one to a crystal that really has none."], "caution": "Some of these results are doubtful; see the notes after them.", "structure": {"cell": {"a": 8.795, "b": 5.545, "c": 6.385, "beta": 92.53}, "sites": [["Ag", "2a", 0, 0, 0], ["Mg", "2c", 0, 0, 0.5], ["Cr", "4i", 0.3612, 0, 0.7549], ["O", "4i", 0.2327, 0, 0.5672], ["O", "4i", 0.2823, 0, 0.9737], ["O", "8j", 0.03, 0.2486, 0.2605]], "relaxed_in": "r²SCAN", "starting_structure": "a calculated one from the Alexandria database"}, "values": {"sites": {"Ag": {"Vzz_1e21_V_per_m2": -12.1, "asymmetry": 0.49}, "Mg": {"Vzz_1e21_V_per_m2": -0.34, "asymmetry": 0.97, "isotope": "25Mg", "quadrupole_coupling_size_MHz": 1.66, "highest_NQR_line_MHz": 0.441}, "Cr": {"Vzz_1e21_V_per_m2": 0.81, "asymmetry": 0.15, "isotope": "53Cr", "quadrupole_coupling_size_MHz": 2.93, "highest_NQR_line_MHz": 1.47}, "O1": {"Vzz_1e21_V_per_m2": -3.34, "asymmetry": 0.72, "isotope": "17O", "quadrupole_coupling_size_MHz": 2.07, "highest_NQR_line_MHz": 0.573}, "O2": {"Vzz_1e21_V_per_m2": -1.72, "asymmetry": 0.24, "isotope": "17O", "quadrupole_coupling_size_MHz": 1.06, "highest_NQR_line_MHz": 0.316}, "O3": {"Vzz_1e21_V_per_m2": 5.38, "asymmetry": 0.87, "isotope": "17O", "quadrupole_coupling_size_MHz": 3.33, "highest_NQR_line_MHz": 0.9}}}, "ground_state": {"method": "r²SCAN", "program": "dft", "energy_above_hull_meV_per_atom": 24, "magnetic_order": "antiferromagnetic"}, "notes_on_the_results": {"notes": ["Where the asymmetry is near 1, Vzz's sign and axis say little.", "The remaining notes are on the crystal's structure and ground state.", "The crystal's relaxation began in space group P-3m1 with 12 atoms in the primitive cell, and didn't keep that symmetry.", "Without a U, the gap in r²SCAN of a compound with moments on an open d shell can be several times too narrow."]}, "run_times": {"this_property": ["r²SCAN single point with electric field gradients (24 atoms, 135 k-points, spin-polarised): 38 s on 16 vCPUs (AMD EPYC)."]}}